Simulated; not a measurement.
{"formula": "TlTc(SO4)2", "space_group": "R-3", "property": "band gap", "method": {"name": "HSE06, without phonons or spin–orbit coupling", "program": "dft", "known_error": "In our one test on a magnet of a 4d or 5d metal HSE06's gap was about 2 eV wider than the measured one, and in 44 magnetic insulators of 3d metals it missed by 0.7 eV on average."}, "notes": ["The least direct gap is taken within one spin.", "HSE06's band edges were sought on its k-mesh, at points where the ground state's bands lie at or near their edges, and where its own levels pointed to a narrower gap. So a place that symmetry doesn't fix is usually taken from those bands, and is only rough.", "Spin–orbit coupling, which is left out, may change this gap.", "Coordinates of k are in the reciprocal axes of the conventional cell.", "The remaining notes are on the crystal's structure and ground state.", "r²SCAN can choose the wrong magnetic order, or give one to a crystal that really has none."], "caution": "The crystal's structure or ground state is in some doubt; see the notes after the results.", "values": {"band_gap_eV": 2.35, "gap_type": "indirect, but nearly direct", "valence_top_at": "near k = (0.35, −0.3, 1.47)", "conduction_bottom_at": "zone-boundary point k = (0.5, 0, 0.5)", "least_direct_gap_eV": 2.37, "least_direct_gap_at": "zone-boundary point k = (0, 0.5, 1)", "band_gap_with_spin_orbit_eV": null}, "structure": {"cell": {"a": 4.825, "c": 25.203}, "sites": [["Tl", "3a", 0, 0, 0], ["Tc", "3b", 0, 0, 0.5], ["S", "6c", 0, 0, 0.2359], ["O", "6c", 0, 0, 0.2936], ["O", "18f", 0.021, 0.3013, 0.2161]], "relaxed_in": "r²SCAN", "starting_structure": "a calculated one from the Alexandria database"}, "ground_state": {"method": "r²SCAN", "program": "dft", "energy_above_hull_meV_per_atom": 21, "band_gap_eV": 0.69, "band_gap_with_spin_orbit_eV": 0.69, "magnetic_order": "ferromagnetic", "kind_of_order_is_decided_in_this_method": false}, "notes_on_the_results": {"notes": ["Both edges belong to the minority spin.", "HSE06 with spin–orbit coupling isn't set up here for magnets. The change that the coupling makes in r²SCAN would leave a gap of 2.35 eV, but what it does to this partly filled shell there needn't hold in HSE06.", "The remaining notes are on the crystal's structure and ground state.", "The magnetic order is undecided, since the lowest states are too close to rank with confidence.", "A distortion to a lower symmetry strains the crystal by up to 0.6% and shifts atoms by up to 0.07 Å, which is averaged out in the structure that is given."]}, "run_times": {"this_property": ["HSE06 single point with band energies (12 atoms, 60 k-points, bands at 7 k-points, spin-polarised): 63 s on 16 vCPUs (Intel Xeon)."]}}